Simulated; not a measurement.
{"formula": "Zn2TiF8", "space_group": "C2/m", "property": "large polarons", "method": {"name": "r²SCAN, by Fröhlich's model and Feynman's solution of it, from the band masses, the Born charges and the vibrations at Γ", "program": "dft", "known_error": "In our tests on six simple semiconductors and halides, the electrons' coupling lay within 20% of the value that follows from measurements in five (listed by Devreese, arXiv:cond-mat/0004497) and was half of it in CuCl (whose measured phonon we took from memory), and holes, edges of d or f bands and compounds of Pb, Bi or Po weren't tested."}, "notes": ["Masses are in electron masses, at the polar phonons' energy from each band edge, and α is the Fröhlich coupling. The model leaves out short-range forces, which can trap a carrier whatever its α.", "Here k is in the reciprocal vectors of the cell that is given.", "The remaining notes are on the crystal's structure and ground state.", "The gap of a halide in r²SCAN is typically 25 to 35% too narrow, by our tests."], "values": {"electron_frohlich_coupling": 11.7, "electron_polaron_binding_meV": null, "electron_polaron_mass_m_e": null, "hole_frohlich_coupling": 9.36, "hole_polaron_binding_meV": null, "hole_polaron_mass_m_e": null, "mean_longitudinal_polar_phonon_meV": 52}, "structure": {"cell": {"a": 9.083, "b": 6.737, "c": 4.235, "beta": 92.5}, "sites": [["Zn", "4i", 0.3784, 0, 0.7343], ["Ti", "2a", 0, 0, 0], ["F", "4i", 0.164, 0, 0.7459], ["F", "4i", 0.4006, 0, 0.2475], ["F", "8j", 0.0971, 0.1995, 0.2355]], "relaxed_in": "r²SCAN", "starting_structure": "a calculated one from the Alexandria database"}, "ground_state": {"method": "r²SCAN", "program": "dft", "energy_above_hull_meV_per_atom": 59, "magnetic_order": "none"}, "notes_on_the_results": {"notes": ["ε∞ is 2.63 and ε₀ is 10.9, and 1/ε∞ − 1/ε₀, as a mean over directions, is 0.285. The longitudinal polar modes that screen most lie between 23 and 87 meV. One mean stands for them only roughly.", "Electrons, at Γ: the conductivity mass is 7.4, and α uses ⟨√m⟩² = 5.8. Summed over the polar modes, α is 11.65, and with a mean phonon of 52 meV the length √(ħ/2mω) is 3.6 Å. The polaron is bound by 893 meV, and its mass is 1800. The polaron's binding and mass count as no value, since so strongly coupled a carrier may well trap itself and hop, which a large polaron's model doesn't describe.", "Holes, at a point near k = (0.62, 0.02, 0.43): the conductivity mass is 3.8, and α uses ⟨√m⟩² = 4.1. Summed over the polar modes, α is 9.36, and with a mean phonon of 54 meV the length √(ħ/2mω) is 4.2 Å. The polaron is bound by 657 meV, and its mass is 860. With the band's anisotropy, the coupling adds to the polaron's mass, to first order, as α = 14.28 would in a round band. By direction and band, the masses run from about 1.2 to 72 or more, so one mass stands for them only roughly. The polaron's binding and mass count as no value, since so strongly coupled a carrier may well trap itself and hop, which a large polaron's model doesn't describe. Many carriers would lie further from the edge than the band was followed, so the conductivity mass and the polaron's mass are rough.", "Each band within 0.12 eV of an edge is calculated out to 0.4 Å⁻¹ from it, and interpolated smoothly between the calculated directions. The conductivity mass is from the carriers' mean squared speed in those bands, by Boltzmann's weights. Their kT is set to two fifths of the phonons' energy, so that a parabolic band's current would be carried at that energy.", "For the coupling and the range of masses, a band is taken as a parabola in each direction, which understates α and the polaron's mass where it flattens further out. Where it doesn't reach the phonons' energy, the parabola is fitted where it comes nearest to that, and is rough. In the coupling, a split-off band counts by its Boltzmann factor at 300 K, or is left out if it's over 0.04 eV away and flat in some direction. A polaron's mass is the conductivity mass times the factor that Feynman's whole solution gives for the ellipsoid that best fits its band."]}, "run_times": {"this_property": ["r²SCAN DFPT Γ-point phonons, permittivity and Born charges with their ground state (11 atoms, 80 k-points, further k-points of its own for the field's response): 26 s on 16 vCPUs (Intel Xeon).", "r²SCAN single point with band energies, 2 runs (11 atoms, 80 k-points): 14 s (bands at 9 k-points) and 17 s (bands at 105 k-points) on 4 vCPUs (Intel Xeon).", "r²SCAN single point with band energies (11 atoms, 80 k-points, bands at 393 k-points): 12 s on 16 vCPUs (Intel Xeon).", "Together these used 12 vCPU-minutes."]}}